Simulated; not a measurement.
{"formula": "Ce4CO3", "space_group": "R-3m", "property": "relaxed structure and formation energy", "method": {"name": "r²SCAN", "program": "dft", "known_error": "On oxides and halides in our tests, it missed measured formation enthalpies by 0.07 eV per atom and volumes by 1% on average. Its competing phases and elements may have used any of our builds. Put on one zero, their energies agreed within 0.13 meV per atom in nine of ten, but about one magnetic run in fifty ended in another state."}, "notes": ["A learned potential took the relaxation's first steps, and DFT finished it. No distortion of lower symmetry was looked for, except any that an order of spins or orbitals brings, so the crystal may be unstable against one.", "The hull is built from a list of measured and predicted phases of these elements, in the same method. Most of those were relaxed by a learned potential and then loosely by DFT, which in a few left the potential's cell as it was.", "The states at the Fermi level are averaged over about 0.1 eV.", "A label such as Ce1 counts that element's sites, in the structure's order.", "The formation energy is relative to fcc Ce, graphite and O₂ molecules.", "Our list of phases has no other structure of this formula, so none was compared.", "r²SCAN leaves the 4f electron of trivalent Ce at the Fermi level, which can make an insulator a metal. A partly filled 4f shell has several states in r²SCAN, and a calculation can end in one that is up to 0.1 eV per atom above the lowest.", "Without a U, r²SCAN can turn an insulating oxide or halide with moments into a metal.", "r²SCAN can give a metal moments that are too large, or that the real one lacks, and can choose the wrong order.", "The moment on Ce is the spin alone, without the orbital moment, which opposes the spin and is usually larger."], "structure": {"cell": {"a": 3.602, "c": 34.914}, "sites": [["Ce", "6c", 0, 0, 0.1255], ["Ce", "6c", 0, 0, 0.375], ["C", "3a", 0, 0, 0], ["O", "3b", 0, 0, 0.5], ["O", "6c", 0, 0, 0.2467]], "relaxed_in": "r²SCAN", "before_relaxation": {"source": "a calculated one from the Alexandria database", "space_group": "R-3m", "cell": {"a": 3.573, "c": 34.742}, "sites": [["Ce", "6c", 0, 0, 0.1257], ["Ce", "6c", 0, 0, 0.3756], ["C", "3a", 0, 0, 0], ["O", "3b", 0, 0, 0.5], ["O", "6c", 0, 0, 0.2471]]}}, "values": {"formation_energy_eV_per_atom": -2.423, "energy_above_hull_meV_per_atom": 37, "cohesive_energy_eV_per_atom": 6.43, "band_gap_eV": 0.0, "states_at_fermi_level_per_eV_per_atom": 0.65, "unenhanced_sommerfeld_coefficient_mJ_per_K2_per_mol_of_atoms": 1.54, "density_g_per_cm3": 7.88, "volume_Å3_per_atom": 16.34, "magnetic_order": "antiferromagnetic", "kind_of_order_is_decided_in_this_method": true, "net_moment_μB_per_formula_unit": 0.0, "dimensions_of_bonding": 3, "is_polar": false, "nearest_neighbours_Å": {"Ce–O": 2.48, "Ce–C": 2.54}, "neighbours": {"Ce1": "6 O (3 at 2.48 and 3 at 2.53 Å) [CeO₆ octahedron]", "Ce2": "3 C at 2.54 Å and 3 O at 2.61 Å [CeC₃O₃ octahedron]", "C": "6 Ce at 2.54 Å", "O1": "6 Ce at 2.53 Å", "O2": "6 Ce (3 at 2.48 and 3 at 2.61 Å)"}, "shortest_distances_of_other_pairs_Å": {"Ce–Ce": 3.55}, "lowest_mixture_of_other_formulas": [{"formula": "Ce3CO2", "space_group": "Immm", "share_of_atoms": 0.5, "formation_energy_eV_per_atom": -2.242, "structure_is_from": "Alexandria"}, {"formula": "Ce6CO5", "space_group": "C2/m", "share_of_atoms": 0.5, "formation_energy_eV_per_atom": -2.678, "structure_is_from": "Alexandria"}], "energy_above_that_mixture_meV_per_atom": 37}, "notes_on_the_results": {"notes": ["Through its 6 O, Ce1 shares edges with 12 Ce, and corners with 6 Ce (Ce–O–Ce 176 to 180°). Through its 3 C and 3 O, Ce2 shares edges with 12 Ce, and corners with 6 Ce (Ce–C/O–Ce 176 to 180°).", "The relaxed crystal is itself among the listed phases, one from Alexandria."]}, "run_times": {"relaxation_and_ground_state": ["The learned potential PET-MAD, first guess at the structure, which DFT may not use (8 atoms): 12 s on 4 vCPUs (Intel Xeon).", "r²SCAN single point (8 atoms, 100 k-points, spin-polarised): 76 s on 4 vCPUs (Intel Xeon Platinum 8488C).", "r²SCAN relaxation, 2 runs (8 atoms, spin-polarised): 34 s (432 k-points, 6 steps) and 56 s (784 k-points, 5 steps) on 4 vCPUs.", "r²SCAN relaxation, 2 runs (16 atoms, 392 k-points, spin-polarised, 4 steps): 5 s each on one H100 GPU.", "r²SCAN single point, 26 runs: from 5 s (8 atoms, 300 k-points, spin-polarised, light settings) to 4.1 min (16 atoms, 392 k-points, spin-polarised) on 4 vCPUs, summing to 16 min.", "r²SCAN single point with band energies (16 atoms, 392 k-points, bands at 262 k-points, spin-polarised): 44 s on 16 vCPUs (Intel Xeon).", "Together these used 86 vCPU-minutes and 11 s of an H100."]}}